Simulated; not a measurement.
{"formula": "PdSi2", "space_group": "Cmce", "property": "surface energy and work function", "of": {"face": "(1 0 0)", "termination": "half a plane of Si, with Pd at 1.34 Å beneath it as cut"}, "method": {"name": "r²SCAN on a slab", "program": "dft", "known_error": "In our r²SCAN tests, work functions were 0.2 eV too low on average and up to 0.7 (37 faces of 16 crystals), and five elements' mean surface energies within 21% of measurement; compounds' are untested."}, "notes": ["The surface stress is rough: in our test on one face of a metal, it went from 0.8 to 1.9 N/m with the mesh and the thickness.", "The cut leaves half of one plane on each side, and a face that ends in a whole plane can have very different values.", "The cut breaks 24.0 Pd–Si (2.58 to 2.59 Å) and 6.0 Pd–Pd (2.69 Å) bonds per nm², for the two new faces together.", "The slab is bare and stoichiometric. A learned potential (PET-OMat) chose its cut and starting positions, from which r²SCAN relaxed it. A reconstruction may have been missed, and no other thickness was tried."], "values": {"surface_energy_J_per_m2": 1.1, "work_function_eV": 4.9, "tensile_surface_stress_averaged_over_directions_N_per_m": 1.5, "outer_atoms_move_out_from_slab_middle_A": {"Si": -0.35}}, "structure": {"cell": {"a": 11.125, "b": 5.776, "c": 5.762}, "sites": [["Pd", "8d", 0.1207, 0, 0], ["Si", "8e", 0.25, 0.2428, 0.25], ["Si", "8f", 0, 0.1469, 0.3523]], "relaxed_in": "r²SCAN", "starting_structure": "a guess, made by putting other elements into a known structure and scaling its cell", "slab": {"atoms": 24, "thickness_A": 11.1, "surface_cell": {"a": 5.78, "b": 5.76, "gamma": 90.0}}}, "ground_state": {"method": "r²SCAN", "program": "dft", "energy_above_hull_meV_per_atom": 222, "magnetic_order": "none"}, "notes_on_the_results": {"notes": ["Another cut of this face gives 1.12 J/m², as the mean of its two sides.", "Another cut of this face gives 1.06 J/m², as the mean of its two sides."]}, "run_times": {"this_property": ["The learned potential PET-OMat, first guess at the structure, which DFT may not use (12 atoms): 10 s on 4 vCPUs (AMD EPYC).", "The learned potential PET-OMat, screening and relaxations of candidate slabs, 4 runs (at most 112 atoms): from 72 s (1 face) to 13 min (14 faces) on 16 vCPUs (AMD EPYC), summing to 19 min.", "r²SCAN relaxation in a fixed cell, 6 runs (cell with vacuum): from 25 s (24 atoms, 49 k-points, 5 steps) to 98 s (48 atoms, 28 k-points, 9 steps) on 16 vCPUs (AMD EPYC), summing to 4.3 min.", "r²SCAN single point, 10 runs: from 17 s (12 atoms, 1,200 k-points) to 63 s (36 atoms, 90 k-points, cell with vacuum) on 16 vCPUs (AMD EPYC), summing to 5.5 min.", "Together these used 7.7 vCPU-hours.", "These runs were for 6 cuts of its faces together."]}}